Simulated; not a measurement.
{"formula": "Y3Ge6N11", "space_group": "P4bm", "property": "dielectric response", "method": {"name": "r²SCAN perturbation theory, at 0 K", "program": "dft", "known_error": "In our tests against measurements, in r²SCAN, electronic permittivities of main-group and closed-shell compounds were typically 4% too high (65 crystals)."}, "notes": ["The indices and the reflectance, at normal incidence, hold well below the gap and above the vibrations, and the polarisability is by Clausius and Mossotti's relation. A single permittivity is a mean over directions, and the single index and the reflectance follow from the mean electronic permittivity. The principal indices are listed lowest first, and the birefringence is their spread.", "Tensors have x along a and y in the plane of a and b, and a Born tensor is that of the atom at its site's listed position, with a row for each direction of the field. An element's sites are numbered in the structure's order.", "The listed frequencies are harmonic, at Γ and transverse, with each degenerate set given once, and a negative one is imaginary. Stability away from Γ wasn't calculated.", "The remaining notes are on the crystal's structure and ground state.", "The gap in r²SCAN is typically 20 to 30% too narrow, by our tests."], "structure": {"cell": {"a": 10.261, "c": 5.107}, "sites": [["Y", "2a", 0, 0, 0], ["Y", "4c", 0.1824, 0.6824, 0.0075], ["Ge", "4c", 0.379, 0.879, 0.0792], ["Ge", "8d", 0.0799, 0.2071, 0.5624], ["N", "2b", 0.5, 0, 0.1345], ["N", "4c", 0.3506, 0.8506, 0.726], ["N", "8d", 0.0795, 0.8165, 0.7082], ["N", "8d", 0.0857, 0.2123, 0.2026]], "relaxed_in": "r²SCAN", "starting_structure": "a calculated one from the Materials Project"}, "values": {"static_permittivity": null, "electronic_permittivity": 5.35, "ionic_permittivity": null, "refractive_index": 2.31, "principal_refractive_indices": [2.307, 2.315, 2.315], "birefringence": 0.009, "reflectance_below_the_gap": 0.157, "electronic_polarisability_Å3_per_formula_unit": 38.0, "static_permittivity_tensor": null, "electronic_permittivity_tensor": [[5.36, 0, 0], [0, 5.36, 0], [0, 0, 5.32]], "born_charges_e": [{"site": "Y1", "mean": 3.71, "tensor": [[3.99, -0.17, 0], [0.17, 3.99, 0], [0, 0, 3.15]]}, {"site": "Y2", "mean": 3.74, "tensor": [[3.99, -0.42, -0.03], [-0.42, 3.99, -0.03], [-0.02, -0.02, 3.22]]}, {"site": "Ge1", "mean": 3.17, "tensor": [[3.28, 0.51, 0.29], [0.51, 3.28, 0.29], [-0.15, -0.15, 2.94]]}, {"site": "Ge2", "mean": 3.17, "tensor": [[3.19, 0.3, -0.07], [0.2, 2.72, -0.61], [0.05, 0.01, 3.6]]}, {"site": "N1", "mean": -2.89, "tensor": [[-3.67, -1.08, 0], [-1.08, -3.67, 0], [0, 0, -1.35]]}, {"site": "N2", "mean": -2.71, "tensor": [[-2.44, 0.54, -0.33], [0.54, -2.44, -0.33], [-0.26, -0.26, -3.25]]}, {"site": "N3", "mean": -2.8, "tensor": [[-3.34, 0.01, -0.28], [-0.02, -2.51, 0.21], [-0.23, 0.21, -2.55]]}, {"site": "N4", "mean": -2.67, "tensor": [[-2.32, -0.3, 0.23], [-0.29, -2.75, 0.32], [0.15, 0.24, -2.95]]}], "infrared_active_frequencies_cm-1": [-150, 70, 94, 99, 117, 130, 146, 148, 158, 169, 174, 177, 197, 222, 222, 249, 266, 279, 292, 304, 304, 319, 322, 330, 355, 368, 373, 417, 421, 444, 566, 589, 601, 609, 622, 639, 742, 750, 754, 794, 815, 816, 847, 889, 901, 1030], "permittivity_that_each_adds": null, "other_optical_frequencies_cm-1": [66, 77, 78, 130, 132, 133, 153, 169, 170, 189, 190, 218, 227, 232, 245, 257, 259, 264, 292, 297, 323, 350, 372, 391, 428, 441, 554, 566, 584, 602, 631, 635, 728, 746, 781, 787, 820, 826, 859, 917, 920], "highest_polar_longitudinal_frequency_cm-1": 1046}, "ground_state": {"method": "r²SCAN", "program": "dft", "energy_above_hull_meV_per_atom": 34, "magnetic_order": "none"}, "notes_on_the_results": {"notes": ["The static permittivity is too unsure to count as a result. A vibration at Γ is imaginary, at 150i cm⁻¹, so in r²SCAN the crystal would distort, unless zero-point motion or heat holds it. The ions' response holds only at a minimum. Moving the atoms along the vibration at 150i cm⁻¹ would lower the space group to Cm or Pc, or further, depending on how its components are combined. From the electrons and the real vibrations alone, the static permittivity would be 18.0 in the plane of a and b and 11.6 along c, with a mean of 15.9. That leaves out a polar vibration that came out imaginary or at zero, so a real crystal's value may be far higher for a field along that vibration's dipole.", "The lowest optical vibration's kinetic energy is 92% N, and the highest one's 93% N.", "By site, the lowest vibration's kinetic energy is 81% N1."]}, "run_times": {"this_property": ["r²SCAN DFPT Γ-point phonons, permittivity and Born charges with their ground state (40 atoms, 24 k-points, further k-points of its own for the field's response): 8 s on one H100 GPU."]}}